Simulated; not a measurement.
{"formula": "Sr3Cu3(PO4)4", "space_group": "P2_1/c", "property": "magnetic ground state among collinear orders", "method": {"name": "r²SCAN", "program": "dft", "known_error": "On insulators without a U in our tests, it told rightly whether a magnet has a net moment or is an antiferromagnet in 124 of 135, missed measured ordered moments by 0.4 μB on average, and gave an order to 9 of 22 that really have none. Its competing phases and elements may have used one too. Put on one zero, their energies agreed within 0.13 meV per atom in nine of ten, but about one magnetic run in fifty ended in another state."}, "notes": ["The moments are spins alone, and a site's is that within a sphere whose radius is about 0.4 of its atom's shortest bond.", "A label such as Cu1 counts that element's sites, in the structure's order."], "caution": "Some of these results are doubtful; see the notes after them.", "structure": {"cell": {"a": 9.23, "b": 4.936, "c": 17.338, "beta": 119.78}, "sites": [["Sr", "2a", 0, 0, 0], ["Sr", "4e", 0.3067, 0.034, 0.2638], ["Cu", "2d", 0.5, 0, 0.5], ["Cu", "4e", 0.2061, 0.5349, 0.3789], ["P", "4e", 0.0333, 0.5234, 0.1637], ["P", "4e", 0.4387, 0.5115, 0.5871], ["O", "4e", 0.0213, 0.6698, 0.6439], ["O", "4e", 0.0935, 0.1322, 0.6094], ["O", "4e", 0.1364, 0.5752, 0.85], ["O", "4e", 0.1749, 0.0165, 0.7625], ["O", "4e", 0.2697, 0.5674, 0.5036], ["O", "4e", 0.4256, 0.1904, 0.9191], ["O", "4e", 0.4358, 0.5888, 0.6709], ["O", "4e", 0.4928, 0.212, 0.5922]], "relaxed_in": "r²SCAN", "starting_structure": "a calculated one from the Materials Project"}, "values": {"magnetic_order": "ferrimagnetic", "kind_of_order_is_decided_in_this_method": false, "net_moment_μB_per_formula_unit": 1.0, "magnetisation_T": 0.034, "site_moments_μB": {"Cu1": -0.68, "Cu2": 0.7, "O3": 0.05, "O4": 0.07, "O5": 0.05, "O8": -0.06}, "list_of_orders": [{"order": "spins opposed in all of the Cu1–Cu2 pairs at 3.38 Å, all at 3.62 Å, none of the Cu2–Cu2 pairs at 4.86 Å and all at 6.93 Å", "energy_meV_per_magnetic_atom": -7.9}, {"order": "the ground state's order (spins opposed in all of the Cu1–Cu2 pairs at 3.38 Å, all at 3.62 Å, none of the Cu2–Cu2 pairs at 4.86 Å and none at 6.93 Å)", "energy_meV_per_magnetic_atom": -7.9}, {"order": "spins opposed in all of the Cu1–Cu2 pairs at 3.38 Å, all at 3.62 Å, all of the Cu2–Cu2 pairs at 4.86 Å and all at 6.93 Å", "energy_meV_per_magnetic_atom": -7.6}, {"order": "parallel spins", "energy_meV_per_magnetic_atom": 0}]}, "ground_state": {"method": "r²SCAN", "program": "dft", "energy_above_hull_meV_per_atom": 6}, "notes_on_the_results": {"notes": ["By their coarse meshes of k-points, the list's energies can be several meV off.", "The magnetic order is undecided, since the lowest states are too close to rank with confidence. One of them has opposed spins and no net moment, and the values are for another. Spins are opposed in all of the Cu1–Cu2 pairs at 3.37 Å and in all at 3.62 Å.", "This is the lowest state found from 20 collinear starts. The list's distances and energies, per Cu, are from rougher runs with fewer k-points, on the structure relaxed from parallel spins. With the two compared states relaxed and with the full k-points, this state lies 8.2 meV per Cu below parallel spins. The list leaves out further states, from −7.6 up.", "Without a U, the gap in r²SCAN of a compound with moments on an open d shell can be several times too narrow."]}}